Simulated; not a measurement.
{"fragment": "cyclo[CCCH2CHCHCHCHCH2]", "formula": "C8H8", "face": "IrAl(110)", "about": "Part of a network of reactions for the thermal atomic layer deposition of IrAl on itself. The slab was cut from the crystal at rev-vdW-DF2's lattice (a = 3.006 Å), and is 6.5 Å thick, with its lowest 50% of atoms held and Al and Ir outermost. In rev-vdW-DF2 it had the lowest surface energy, by only 1 to 3%, of 8 endings of 5 low-index faces that aren't polar, each in its smallest cell, at chemical potentials midway between those of the film's equilibria with its two neighbouring solids. In rev-vdW-DF2's tests of this slab with Cl, CO and an adatom, a finer k-mesh than the energies' moved an energy of adsorption by up to 0.04 eV (2.2%), a wider cell (where the site was the same) by 0.02 eV (1.0%), and more held layers by 0.08 eV (4.1%), where the percentages are of those energies' mean size.", "method": "Plane-wave PAW DFT. rev-vdW-DF2 made the structures and vibrations, from starts that learned potentials proposed, and r²SCAN+rVV10, optB88-vdW and RPBE are single points on those structures. optB88-vdW is close kin to rev-vdW-DF2, so their agreement shows little, and RPBE has no dispersion, so it binds large fragments too weakly. A star marks what is adsorbed. Each fragment is alone in its cell on a clean face, where a film that grows is crowded and rough. Energies are electronic, with no zero-point energy unless they say so. The slab is Al32Ir32, with its lowest 32 atoms held, in a cell of 1.02 nm² by 22.5 Å, with a dipole correction. Its k-mesh is 2×2 shifted for structures and 3×3 for energies, which are extrapolated from a Gaussian smearing of 0.2 eV. Each energy had a search for lower electronic states. rev-vdW-DF2's also tested for a magnet, and the other methods have spin only where it found one. Free molecules and solids were relaxed in rev-vdW-DF2 too, in cells and meshes of their own, and each method has one cutoff for them and the slab. Atoms count as bonded within 1.22 times the sum of their covalent radii plus 0.1 Å, and hollows of different stacking aren't told apart. Wavenumbers are with the slab held still, so by the reduced mass the stretch of a bond to one of its atoms is too low, by up to about half where that atom is much the lighter.", "search": "The learned potential PET-MAD relaxed 112 starts, which were made by docking it at random sites. It then tried 96 changes to the lowest. Another learned potential relaxed 144 more starts. DFT relaxed 3 of the proposed structures.", "known_errors": ["Against 9 binding energies of H, O and small molecules on Ru, Rh and Ir, derived from measurements, the mean absolute error was 0.33 eV (29% of the mean size) in rev-vdW-DF2, 0.49 (43%) in r²SCAN+rVV10, 0.33 (29%) in optB88-vdW and 0.29 (25%) in RPBE. In rev-vdW-DF2, all of them were too strong. RPBE's error is mostly that of NH₃ and two alkanes, which it binds too weakly or not at all. In rev-vdW-DF2, 7 differences between them of over 0.2 eV (0.61 on average) were 25% off, and 100% had the right sign. So rev-vdW-DF2 missed our pass mark (0.2 eV and 25%, with differences under 50% off and 85% right in sign). Trends between faces are barely tested. No measured case had a halogen, a precursor or a large ligand, or was on Mo or a compound.", "A random 75 early fragments were searched again, about three times as hard and from another seed. In rev-vdW-DF2 that found a state over 0.1 eV lower (3% of a mean formation energy) in 6 of them, by at most 0.8 eV. The larger ones among them had had about 50 to 65 starts on PET-MAD, where later ones have 112."], "first_starts_that_became_something_else_on_PET-MAD": {"cyclo[CCCH2CHCCHCHCH2]* + H*": 1}, "formation_energy_eV": {"reaction": "8 CH4(g) → cyclo[CCCH2CHCHCHCHCH2]* + 12 H2(g)", "rev-vdW-DF2": 7.36, "r²SCAN+rVV10": 8.16, "optB88-vdW": 7.58, "RPBE": 10.19, "range": "2.83 eV, 34% of their mean size (0.80 eV without RPBE)", "signs": "agree"}, "in_rev-vdW-DF2": {"bonded": "C to 1 Al and 1 Ir (×2); C to 1 Ir (×4)", "bonds_to_the_slab_Å": {"C1–Ir(s)": [2.12], "C1–Al(s)": [2.16], "C2–Ir(s)": [2.12], "C2–Al(s)": [2.16], "C6–Ir(s)": [2.25], "C8–Ir(s)": [2.23], "C10–Ir(s)": [2.23], "C12–Ir(s)": [2.25]}, "own_bonds_Å": {"C1–C2": 1.38, "C2–C3": 1.52, "C3–C6": 1.54, "C6–C8": 1.44, "C8–C10": 1.49, "C10–C12": 1.44, "C1–C14": 1.52, "C12–C14": 1.54}, "bader_charge_e": -0.99, "bader_charges_e": {"C1": -0.4, "C2": -0.4, "C3": 0.04, "C6": -0.13, "C8": -0.1, "C10": -0.1, "C12": -0.13, "C14": 0.04}, "work_function_eV": {"clean": 5.22, "with_it": 4.14}, "d_band_centre_of_the_bonded_atoms_when_clean_eV": -1.69, "largest_move_of_a_slab_atom_Å": 0.28, "wavenumbers_cm-1": "140 171 187 256 303 320 338 377 398 421 434 545 585 615 643 705 737 823 838 868 873 930 941 965 1001 1026 1053 1150 1151 1198 1233 1251 1270 1352 1372 1380 1404 1423 1437 1451 2897 2903 2958 2959 2995 3004 3013 3021", "poses_and_their_eV_above_it_on_the_structures_mesh": [["C to 1 Al and 1 Ir (×2); C to 1 Ir (×4)", 0.0], ["C to 2 Al and 1 Ir (×2); C to 1 Ir (×2); C to 1 Al and 1 Ir (×2)", 0.5], ["C to 1 Al and 1 Ir (×2); C to 1 Ir (×2); C to 1 Al (×2)", 0.52]], "structure_Å": "C1 0.00 0.00 1.47; C2 -0.79 -1.12 1.47; C3 -1.95 -1.30 2.44; H4 -1.68 -0.92 3.44; H5 -2.15 -2.38 2.56; C6 -3.27 -0.63 2.02; H7 -4.12 -1.22 2.37; C8 -3.58 0.78 2.03; H9 -4.57 1.01 2.45; C10 -2.72 2.00 2.03; H11 -3.26 2.85 2.45; C12 -1.29 2.17 2.02; H13 -1.01 3.17 2.37; C14 -0.22 1.15 2.44; H15 -0.49 0.77 3.44; H16 0.73 1.69 2.56; Al(s) -1.27 0.06 -0.28; Ir(s) 1.35 -0.01 -0.16; Ir(s) -0.33 -2.39 -0.16; Ir(s) -3.84 0.02 -0.05; Ir(s) -2.09 2.49 -0.05"}, "run_times": ["a search for a fragment's poses with the learned potential PET-MAD (80 atoms): 376 s on 16 vCPUs (AMD EPYC).", "relaxations with a learned potential, and not DFT (80 atoms): 18 s on one shared H100.", "rev-vdW-DF2 relaxation of a slab, 4 runs (64 to 80 atoms): 18 to 100 s each on 16 vCPUs (AMD EPYC, Intel Xeon).", "rev-vdW-DF2 single point on a slab, with a search for lower electronic states, 3 runs (64 to 80 atoms): 18 to 251 s each on 16 vCPUs (AMD EPYC).", "r²SCAN+rVV10 single point on a slab, with a search for lower electronic states, 2 runs (64 to 80 atoms): 67 to 74 s each on 16 vCPUs (AMD EPYC).", "optB88-vdW single point on a slab, with a search for lower electronic states, 2 runs (64 to 80 atoms): 24 to 34 s each on 16 vCPUs (AMD EPYC).", "RPBE single point on a slab, with a search for lower electronic states, 2 runs (64 to 80 atoms): 18 to 27 s each on 16 vCPUs (AMD EPYC).", "rev-vdW-DF2 force constants of an adsorbate by finite differences in the DFT code, 3 runs (80 atoms): 325 to 422 s each on 16 vCPUs (AMD EPYC, Intel Xeon)."]}